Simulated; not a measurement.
{"material": "amorphous SiO₂/largely crystalline HfO₂ with an oxide layer of 50% B and 50% La", "family": "dipole layers between amorphous silica and largely crystalline hafnia", "design": {"dopant": "B", "codopant": "La", "share": 50}, "added_cations_1e14_per_cm2": {"B": 3.63, "La": 3.63}, "method": "Learned potentials made this structure. NEP89 quenched the two films, and PET-MAD relaxed them, and then, with every mass set to 25 u, melted the middle of the stack at 5000 K, held it at 3200 K for 4.5 ps, cooled it to 1400 K in 9 ps and then to 100 K, and relaxed it. r²SCAN at 500 eV (PAW, Γ point, dipole correction) then relaxed it for up to 12 steps, towards 0.12 eV/Å. Atoms tagged 0 stayed where the potentials put them, and those tagged 2 moved as one body. The undoped stacks' and crystalline oxides' values were calculated beforehand in the DFT code, with the same PAW files. A threshold shift is the vacuum step of a blank, which is the same stack with a layer of HfO₂, less this stack's.", "check_against_measurements": "This method missed its check: for six elements, differences between mean shifts were 0.32 V off, where 0.25 was allowed and predicting no change gives 0.44. That supports a large change's direction, and not its size. The other quantities are unchecked.", "limits": "There is no silicon channel, gate metal or fixed charge, and the layer was put at the interface by hand. The potentials have no explicit long-range electrostatics. PET-MAD's energies favour large dipoles more than r²SCAN's do, so it probably exaggerates differences between layers. The slab's free faces can set its gap. The melt's height is fixed by an assumed volume for each oxide, which the added thickness mostly repeats.", "note": "This is one small glass. Its step scatters from glass to glass by 0.6 to 1.2 V, depending on the layer, so only the mean of many is a prediction. A state's shares are as the DFT code divides it among the atoms, and another division would give other shares.", "zero_of_the_shifts": "The blank only adds HfO₂ to HfO₂, which should shift nothing, yet its vacuum step lies 0.26 ± 0.05 V from that of the stack with no layer, for an unknown cause. So the zero of these shifts is unsure by about that much, and those from the blank were mostly more negative than the measured ones.", "threshold_shift_of_all_cells_V": {"mean": -0.439, "standard_error": 0.071, "cells": 127, "mean_from_the_stack_with_no_layer": -0.179}, "r2SCAN": {"vacuum_step_hafnia_less_silica_eV": -1.679, "slab_gap_eV": 3.406, "highest_filled_state_shares": {"O": 0.92, "Si": 0.0, "Hf": 0.0, "B": 0.02, "La": 0.06}, "lowest_empty_state_shares": {"O": 0.39, "Si": 0.0, "Hf": 0.61, "B": 0.0, "La": 0.0}, "threshold_shift_V": -0.249, "largest_force_left_eV_per_angstrom": 0.116, "dopants": {"B": {"effective_coordination_number": 2.94, "oxygen_bond_angstrom": 1.372, "share_of_its_oxygens_on_Si": 0.1, "share_of_its_oxygens_on_Hf": 0.5}, "La": {"effective_coordination_number": 4.88, "oxygen_bond_angstrom": 2.386, "share_of_its_oxygens_on_Si": 0.21, "share_of_its_oxygens_on_Hf": 0.74}}, "Si_O_Si_bridges": 45, "oxygens_on_one_Si": 6, "O_O_bonds": 0}, "structure_from_the_learned_potentials": {"cell_angstrom": [10.5, 10.5, 29.0], "elements": "O O O O Si O O Si Si Si O O Si O O O O Si Si O O O O O Si Si O Si O O O O O Si Si Si O Si Si Si Si O O O O O O Si O O O O O O O O O O Si Si Si O O Si O O Si O O O Si O O O O O Hf O O Hf O O O O Hf O O O O O O O Hf O Hf O Hf O O Hf O O Hf Hf Hf Hf O Hf Hf O O Hf O O Hf O O O O O O Hf Hf O Hf O O O O O Hf Hf Hf O O Hf O Hf O O Hf O O O B B La La O B La La O O O O O O O O O O B O", "tags": "10110100000110001001000101100101011111111000110110010101111011101001000121111222212212211111221112221112111221121212212121112112121222221221122211111111111111111111", "positions_angstrom": [[2.461, 6.786, 10.26], [8.428, 9.501, 7.364], [1.261, 2.669, 9.519], [10.371, 6.358, 12.836], [6.46, 1.243, 5.888], [7.144, 6.542, 11.776], [7.334, 5.438, 5.605], [0.918, 10.482, 6.402], [5.293, 10.36, 8.133], [8.407, 6.592, 6.063], [3.147, 2.494, 5.971], [8.866, 4.466, 11.751], [6.495, 7.814, 10.99], [2.041, 4.934, 5.941], [6.105, 4.55, 7.855], [6.341, 0.931, 7.48], [5.224, 10.372, 9.727], [0.314, 2.493, 8.215], [7.405, 8.448, 8.06], [1.688, 10.06, 10.158], [0.814, 1.424, 7.125], [8.409, 8.034, 5.233], [5.873, 8.886, 7.671], [4.516, 5.089, 10.115], [0.693, 5.272, 6.809], [5.241, 10.32, 11.353], [5.536, 1.329, 11.872], [3.574, 0.929, 6.016], [9.287, 2.164, 8.608], [5.37, 2.755, 9.613], [3.861, 0.274, 7.492], [3.746, 9.946, 11.845], [2.281, 0.068, 5.504], [0.488, 9.493, 9.206], [1.425, 0.21, 14.391], [10.336, 5.143, 11.826], [1.004, 1.746, 14.428], [1.008, 6.614, 9.565], [9.098, 1.32, 9.991], [7.45, 4.988, 12.329], [2.262, 0.016, 11.6], [7.872, 6.982, 7.555], [10.147, 10.115, 5.454], [5.003, 0.852, 5.218], [6.346, 9.218, 11.842], [0.193, 7.997, 9.68], [0.218, 3.897, 7.474], [6.276, 2.425, 10.925], [2.229, 1.64, 11.677], [9.927, 5.966, 6.038], [1.153, 6.205, 8.036], [4.929, 7.482, 10.715], [7.592, 0.254, 5.228], [1.376, 10.033, 12.897], [3.555, 4.084, 7.982], [7.595, 1.58, 10.464], [3.577, 5.891, 12.464], [6.465, 3.81, 11.734], [1.0, 2.547, 11.131], [6.264, 4.364, 6.223], [3.845, 6.306, 10.91], [9.641, 10.333, 9.593], [0.125, 5.503, 10.271], [4.898, 4.13, 8.895], [10.067, 1.779, 11.218], [6.743, 2.852, 5.773], [3.355, 4.049, 6.356], [0.924, 3.89, 12.031], [0.94, 9.397, 7.606], [4.732, 4.597, 5.668], [8.635, 9.6, 5.755], [7.366, 8.238, 9.682], [4.604, 9.483, 21.967], [2.794, 10.389, 15.258], [6.461, 1.067, 18.818], [5.665, 6.277, 18.721], [10.128, 4.442, 17.841], [7.373, 0.737, 23.726], [2.075, 9.481, 21.76], [0.833, 2.483, 23.349], [7.372, 7.739, 23.738], [8.463, 5.7, 17.943], [7.372, 4.232, 23.733], [4.929, 4.237, 23.775], [4.299, 7.71, 18.291], [4.929, 7.731, 23.778], [4.608, 2.485, 21.962], [8.234, 7.71, 19.912], [6.232, 3.944, 19.455], [8.651, 4.275, 20.199], [1.139, 2.655, 17.375], [3.387, 3.034, 15.554], [6.078, 2.484, 23.355], [9.851, 9.483, 21.97], [1.374, 3.355, 15.515], [7.784, 9.712, 14.647], [7.657, 2.475, 19.631], [4.931, 0.736, 23.778], [7.324, 5.992, 21.777], [6.076, 9.483, 23.358], [3.13, 9.617, 18.008], [0.82, 0.826, 19.302], [1.956, 9.728, 19.627], [0.827, 5.984, 23.351], [2.118, 2.402, 19.448], [9.462, 7.703, 17.971], [9.309, 7.396, 16.12], [3.49, 7.733, 22.246], [6.072, 5.984, 23.358], [3.337, 4.219, 20.15], [0.721, 8.886, 17.969], [8.737, 7.735, 22.26], [3.231, 0.702, 20.166], [7.322, 9.485, 21.773], [7.384, 5.782, 19.63], [4.607, 5.986, 21.958], [10.185, 4.237, 23.78], [8.591, 0.741, 20.194], [2.126, 7.737, 23.724], [8.528, 9.533, 18.006], [9.853, 5.987, 21.965], [1.935, 5.787, 19.7], [7.302, 9.74, 19.53], [9.872, 3.854, 15.854], [3.493, 4.235, 22.243], [5.693, 9.086, 18.581], [2.978, 7.752, 19.992], [2.079, 2.486, 21.76], [5.318, 4.058, 16.47], [2.126, 4.23, 23.718], [2.089, 8.8, 16.328], [3.494, 0.734, 22.244], [8.74, 4.236, 22.258], [10.186, 0.735, 23.778], [9.855, 2.487, 21.966], [0.831, 9.481, 23.35], [3.809, 7.791, 16.412], [8.743, 0.735, 22.255], [2.126, 0.732, 23.714], [0.285, 6.368, 18.784], [4.595, 4.35, 18.412], [2.076, 5.99, 21.765], [10.184, 7.732, 23.782], [7.328, 2.489, 21.772], [7.57, 0.44, 15.126], [4.376, 3.94, 15.455], [7.637, 3.434, 15.532], [4.807, 0.702, 17.128], [1.245, 5.312, 16.429], [3.429, 5.291, 13.664], [9.948, 0.767, 17.217], [9.428, 8.124, 14.098], [3.735, 2.531, 18.24], [8.788, 2.821, 18.002], [7.459, 4.985, 13.918], [2.169, 5.175, 14.317], [6.349, 1.04, 15.502], [0.866, 4.036, 19.483], [0.397, 9.819, 15.31], [4.488, 4.767, 14.342], [3.208, 5.831, 18.178], [1.423, 7.328, 15.117], [1.59, 6.021, 15.323], [8.647, 1.314, 15.382]]}, "structure_after_r2SCAN": {"cell_angstrom": [10.5, 10.5, 29.0], "elements": "O O O O Si O O Si Si Si O O Si O O O O Si Si O O O O O Si Si O Si O O O O O Si Si Si O Si Si Si Si O O O O O O Si O O O O O O O O O O Si Si Si O O Si O O Si O O O Si O O O O O Hf O O Hf O O O O Hf O O O O O O O Hf O Hf O Hf O O Hf O O Hf Hf Hf Hf O Hf Hf O O Hf O O Hf O O O O O O Hf Hf O Hf O O O O O Hf Hf Hf O O Hf O Hf O O Hf O O O B B La La O B La La O O O O O O O O O O B O", "tags": "10110100000110001001000101100101011111111000110110010101111011101001000121111222212212211111221112221112111221121212212121112112121222221221122211111111111111111111", "positions_angstrom": [[2.512, 6.863, 10.209], [8.428, 9.501, 7.364], [1.254, 2.646, 9.524], [10.41, 6.258, 12.83], [6.46, 1.243, 5.888], [7.167, 6.539, 11.725], [7.334, 5.438, 5.605], [0.918, 10.482, 6.402], [5.293, 10.36, 8.133], [8.407, 6.592, 6.063], [3.147, 2.494, 5.971], [8.882, 4.464, 11.606], [6.526, 7.828, 10.963], [2.041, 4.934, 5.941], [6.105, 4.55, 7.855], [6.341, 0.931, 7.48], [5.243, 10.387, 9.723], [0.314, 2.493, 8.215], [7.405, 8.448, 8.06], [1.715, 10.03, 10.099], [0.814, 1.424, 7.125], [8.409, 8.034, 5.233], [5.873, 8.886, 7.671], [4.529, 5.102, 10.103], [0.693, 5.272, 6.809], [5.263, 10.315, 11.345], [5.546, 1.323, 11.875], [3.574, 0.929, 6.016], [9.287, 2.164, 8.608], [5.347, 2.746, 9.609], [3.861, 0.274, 7.492], [3.771, 9.907, 11.815], [2.281, 0.068, 5.504], [0.482, 9.472, 9.193], [1.52, 0.116, 14.29], [10.373, 5.073, 11.795], [1.109, 1.65, 14.338], [1.051, 6.622, 9.56], [9.093, 1.301, 9.977], [7.492, 4.982, 12.25], [2.291, -0.036, 11.537], [7.872, 6.982, 7.555], [10.147, 10.115, 5.454], [5.003, 0.852, 5.218], [6.368, 9.216, 11.829], [0.183, 7.977, 9.682], [0.218, 3.897, 7.474], [6.273, 2.411, 10.905], [2.247, 1.584, 11.646], [9.927, 5.966, 6.038], [1.153, 6.205, 8.036], [4.975, 7.512, 10.629], [7.592, 0.254, 5.228], [1.388, 9.938, 12.802], [3.555, 4.084, 7.982], [7.587, 1.56, 10.442], [3.628, 5.968, 12.416], [6.488, 3.801, 11.698], [1.0, 2.48, 11.129], [6.264, 4.364, 6.223], [3.885, 6.355, 10.859], [9.642, 10.314, 9.582], [0.263, 5.456, 10.276], [4.898, 4.13, 8.895], [10.062, 1.726, 11.219], [6.743, 2.852, 5.773], [3.355, 4.049, 6.356], [0.914, 3.803, 12.058], [0.94, 9.397, 7.606], [4.732, 4.597, 5.668], [8.635, 9.6, 5.755], [7.416, 8.27, 9.679], [4.778, 9.351, 21.794], [2.925, 10.29, 15.085], [6.642, 0.94, 18.624], [5.839, 6.147, 18.549], [10.291, 4.332, 17.73], [7.547, 0.605, 23.554], [2.249, 9.349, 21.588], [1.007, 2.351, 23.176], [7.546, 7.607, 23.565], [8.634, 5.585, 17.793], [7.546, 4.1, 23.56], [5.103, 4.105, 23.602], [4.484, 7.586, 18.096], [5.103, 7.599, 23.605], [4.782, 2.353, 21.789], [8.407, 7.586, 19.762], [6.408, 3.823, 19.288], [8.832, 4.146, 20.026], [1.318, 2.551, 17.231], [3.541, 2.961, 15.369], [6.252, 2.352, 23.182], [10.025, 9.351, 21.797], [1.521, 3.274, 15.369], [7.853, 9.633, 14.504], [7.81, 2.345, 19.463], [5.105, 0.604, 23.605], [7.498, 5.86, 21.604], [6.25, 9.351, 23.186], [3.317, 9.498, 17.839], [1.017, 0.701, 19.134], [2.146, 9.603, 19.458], [1.001, 5.852, 23.178], [2.304, 2.278, 19.258], [9.637, 7.595, 17.839], [9.435, 7.308, 16.002], [3.664, 7.602, 22.073], [6.246, 5.852, 23.186], [3.53, 4.1, 19.976], [0.908, 8.755, 17.839], [8.911, 7.603, 22.087], [3.418, 0.575, 19.998], [7.496, 9.353, 21.6], [7.552, 5.656, 19.46], [4.781, 5.854, 21.786], [10.359, 4.105, 23.607], [8.758, 0.621, 20.026], [2.3, 7.605, 23.552], [8.709, 9.419, 17.861], [10.027, 5.855, 21.792], [2.129, 5.674, 19.524], [7.466, 9.618, 19.355], [10.028, 3.749, 15.723], [3.667, 4.103, 22.07], [5.884, 8.948, 18.386], [3.183, 7.623, 19.826], [2.253, 2.354, 21.588], [5.476, 3.973, 16.293], [2.3, 4.099, 23.545], [2.258, 8.703, 16.18], [3.668, 0.602, 22.071], [8.914, 4.104, 22.085], [10.36, 0.603, 23.605], [10.029, 2.355, 21.793], [1.005, 9.349, 23.178], [3.973, 7.686, 16.229], [8.917, 0.603, 22.082], [2.3, 0.6, 23.542], [0.453, 6.254, 18.68], [4.775, 4.24, 18.241], [2.25, 5.858, 21.592], [10.358, 7.6, 23.609], [7.502, 2.358, 21.599], [7.693, 0.371, 14.971], [4.522, 3.877, 15.286], [7.804, 3.355, 15.383], [4.968, 0.592, 16.93], [1.344, 5.226, 16.336], [3.532, 5.288, 13.574], [10.099, 0.679, 17.076], [9.516, 8.082, 13.995], [3.927, 2.41, 18.065], [8.943, 2.708, 17.843], [7.565, 4.976, 13.833], [2.287, 5.104, 14.234], [6.487, 1.019, 15.32], [1.065, 3.92, 19.335], [0.523, 9.733, 15.238], [4.609, 4.745, 14.201], [3.384, 5.706, 17.985], [1.534, 7.244, 15.02], [1.689, 5.94, 15.234], [8.787, 1.212, 15.23]]}, "run_times": ["melt and quench of 2 cells with the learned potential PET-MAD, 64 runs (164 atoms): 2,577 to 6,967 s each on 4 vCPUs (AMD EPYC, Intel Xeon).", "r²SCAN relaxation, 128 runs (164 atoms): 108 to 1,309 s each on 16 vCPUs (AMD EPYC, Intel Xeon).", "HSE06 single point, 4 runs (164 atoms): 462 to 639 s each on 16 vCPUs (AMD EPYC)."]}